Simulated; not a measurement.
{"formula": "Sr3Se2S", "space_group": "Immm", "property": "Seebeck coefficient against doping and temperature", "of": {"carriers": "electrons"}, "method": {"name": "Boltzmann equation at a constant relaxation time, on HSE06's bands with spin–orbit coupling, as our own script fitted them to its levels and r²SCAN's", "program": "The DFT code and BoltzTraP2 26.3.1", "known_error": "In our only tests with gaps over 1 eV in r²SCAN, on three oxides and TiCoSb, whose gaps reach 2.2 eV, it fell short of all 14 measured coefficients, typically by a third."}, "notes": ["BoltzTraP2 interpolated the bands from 323 k-points that symmetry leaves distinct, and misses further points near the edges by about 1 meV.", "Each mass is that of one parabolic band with as many electrons and the same conductivity or Seebeck coefficient.", "The values without an axis are for grains of all orientations side by side.", "While one sign of carrier conducts, the coefficient depends on how the relaxation time changes with energy, and not on its length. The second set of values has scattering in proportion to the density of states, which in doped crystals missed measurements by more, nearly always falling short, and sometimes had the wrong sign.", "The highest power factor is sought among the dopings of 10¹⁷ to 10²¹ per cm³ that give the coefficient the carriers' own sign, and leave the Fermi level within 0.5 eV of the gap.", "Doping only moves the Fermi level in the static crystal's bands, which is crude at 10²¹ per cm³. Phonon drag and polarons are left out, and whether the crystal can be so doped or so heated isn't calculated.", "The remaining notes are on the crystal's structure and ground state.", "The gap in r²SCAN+rVV10 is typically 20 to 30% too narrow, by our tests."], "values": {"net_doping_per_cm3": [1e+18, 1e+19, 1e+20, 1e+21], "seebeck_coefficient_microvolt_per_K": {"300 K": [-489, -294, -120, -29], "600 K": [-578, -381, -192, -58], "900 K": [-630, -433, -240, -84]}, "seebeck_coefficient_with_scattering_by_density_of_states_microvolt_per_K": {"300 K": [-438, -246, -87, -17], "600 K": [-530, -334, -151, -36], "900 K": [-583, -386, -196, -55]}, "seebeck_coefficient_by_axis_microvolt_per_K": {"a": {"300 K": [-491, -295, -121, -30], "600 K": [-581, -383, -194, -58], "900 K": [-633, -436, -242, -83]}, "b": {"300 K": [-486, -291, -119, -29], "600 K": [-578, -381, -193, -58], "900 K": [-632, -434, -241, -84]}, "c": {"300 K": [-490, -294, -119, -28], "600 K": [-576, -379, -189, -57], "900 K": [-626, -428, -235, -84]}}, "conductivity_over_relaxation_time_1e18_per_ohm_m_s": {"300 K": [0.071, 0.71, 7.1, 62], "600 K": [0.07, 0.7, 6.9, 62], "900 K": [0.068, 0.68, 6.7, 62]}, "conductivity_over_relaxation_time_by_axis_1e18_per_ohm_m_s": {"a": {"300 K": [0.07, 0.7, 7.0, 66], "600 K": [0.07, 0.7, 6.9, 66], "900 K": [0.069, 0.69, 6.8, 65]}, "b": {"300 K": [0.074, 0.74, 7.2, 66], "600 K": [0.072, 0.72, 7.1, 66], "900 K": [0.07, 0.7, 6.9, 66]}, "c": {"300 K": [0.07, 0.7, 6.9, 54], "600 K": [0.068, 0.68, 6.7, 55], "900 K": [0.065, 0.65, 6.4, 56]}}, "fermi_level_above_the_conduction_band_bottom_eV": {"300 K": [-0.08, -0.02, 0.07, 0.36], "600 K": [-0.22, -0.1, 0.05, 0.35], "900 K": [-0.38, -0.19, 0.0, 0.35]}, "conductivity_mass_in_electron_masses": {"300 K": [0.39, 0.39, 0.4, 0.45], "600 K": [0.4, 0.4, 0.41, 0.45], "900 K": [0.41, 0.42, 0.42, 0.45]}, "seebeck_mass_in_electron_masses": {"300 K": [0.97, 0.97, 0.97, 0.97], "600 K": [0.97, 0.97, 0.97, 0.98], "900 K": [0.96, 0.96, 0.96, 0.98]}, "highest_power_factor_over_relaxation_time_1e10_W_per_m_K2_s": {"300 K": 10, "600 K": 27, "900 K": 48}, "doping_at_that_power_factor_per_cm3": {"300 K": 8e+19, "600 K": 2e+20, "900 K": 4e+20}, "seebeck_coefficient_at_that_power_factor_microvolt_per_K": {"300 K": -132, "600 K": -137, "900 K": -139}, "gap_of_these_bands_eV": 3.02}, "structure": {"cell": {"a": 4.357, "b": 6.173, "c": 13.086}, "sites": [["Sr", "2a", 0, 0, 0], ["Sr", "4i", 0, 0, 0.3389], ["Se", "4j", 0.5, 0, 0.1677], ["S", "2d", 0.5, 0, 0.5]], "relaxed_in": "r²SCAN+rVV10", "starting_structure": "a calculated one from the Alexandria database"}, "ground_state": {"method": "r²SCAN+rVV10", "program": "dft", "energy_above_hull_meV_per_atom": 7, "magnetic_order": "none"}, "notes_on_the_results": {"notes": ["The bands are r²SCAN's, corrected by a fit to HSE06's own levels at 53 k-points. Near the edges the fit misses a point that is left out of it by about 2 meV, on average.", "The bands have a gap of 3.02 eV, against a gap of 2.58 eV in r²SCAN with spin–orbit coupling.", "Within 0.3 eV of their bottom, the conduction bands have minima at the zone-boundary point k = (0.5, 0, 0.5) (2 valleys) and at the zone-boundary point k = (0, 0, 1) (one valley, 0.01 eV higher). Here k is in the reciprocal axes of the conventional cell. Valleys with a barrier of under 15 meV between them count as one."]}, "run_times": {"this_property": ["r²SCAN single point, 2 runs (6 atoms): 6 s (48 k-points) and 11 s (240 k-points) on 4 vCPUs (AMD EPYC).", "r²SCAN single point with band energies, 3 runs (6 atoms, 48 k-points): from 7 s (bands at 11 k-points) to 13 s (bands at 78 k-points) on 4 vCPUs (AMD EPYC), summing to 29 s.", "r²SCAN+SOC single point with band energies, 3 runs (6 atoms, 48 k-points): from 14 s (bands at 48 k-points) to 41 s (bands at 146 k-points) on 16 vCPUs, summing to 71 s.", "r²SCAN+SOC single point with band energies, 2 runs (6 atoms, 48 k-points): 10 s (bands at 12 k-points) and 12 s (bands at 14 k-points) on 4 vCPUs (AMD EPYC).", "Gaussian-process model of a hybrid's correction to the bands, 3 runs: 1 to 2 s each on 4 vCPUs (AMD EPYC), summing to 4 s.", "HSE06+SOC single point with band energies, 2 runs (6 atoms, 36 k-points, light settings): 1.7 min (bands at 23 k-points) and 2.2 min (bands at 18 k-points) on 16 vCPUs (Intel Xeon).", "BoltzTraP2, band interpolation and Boltzmann transport (6 atoms, 9 bands, 323 irreducible k-points): 5 s on 4 vCPUs (AMD EPYC).", "BoltzTraP2, band interpolation and search for valleys (6 atoms, 9 bands, 323 irreducible k-points): 4 s on 4 vCPUs (AMD EPYC).", "Together these used 88 vCPU-minutes."]}}